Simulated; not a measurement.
{"series": "Ions by the loss of X from AsCl2X, in the gas", "what_changes": "the ligand X", "about": "These values are gathered from the members' own records, and the series may have further members that aren't given here. A pair of members is compared in the methods that have both. The methods disagree on it if two put it in opposite orders, each by more than any stated margin, and it's otherwise too close to tell if one is within that margin. Signs are counted likewise. A percentage is null where the mean size is within the margin. Agreement between methods doesn't show that they're right.", "quantities": [{"quantity": "the threshold at 0 K of dissociative attachment, with the electron on what is lost, in eV", "methods_and_checks": ["A threshold is the least energy that an electron has to bring for the parts at rest, with no barrier or resonance calculated, and a negative one means that the step gives out energy. Single points in PySCF, in a triple-zeta basis with diffuse functions (quadruple zeta for CCSD(T)), on ωB97X-D3(BJ) structures, with a shared spin–orbit shift and, unless the value is vertical, zero-point energy. A member may never have been made. Each ion has the lowest form that any start reached. Other isomers weren't searched for, and may lie lower. Thresholds of attachment aren't checked against measurements."], "members": [{"member": "e⁻ + AsHCl2 → AsCl2 + H⁻ (X = H)", "ωB97M-V": 1.97, "PBE0-D3(BJ)": 2.07, "r²SCAN-D4": 1.98, "B2GP-PLYP-D3(BJ)": 2.16, "CCSD(T)": 2.06}, {"member": "e⁻ + As(iPr)Cl2 → AsCl2 + iPr⁻ (X = iPr, isopropyl)", "ωB97M-V": 2.79, "PBE0-D3(BJ)": 2.82, "r²SCAN-D4": 2.66, "B2GP-PLYP-D3(BJ)": 2.85, "CCSD(T)": 2.8}, {"member": "e⁻ + As(tBu)Cl2 → AsCl2 + tBu⁻ (X = tBu, tert-butyl)", "ωB97M-V": 2.61, "PBE0-D3(BJ)": 2.59, "r²SCAN-D4": 2.41, "B2GP-PLYP-D3(BJ)": 2.63, "CCSD(T)": 2.58}, {"member": "e⁻ + AsPhCl2 → AsCl2 + Ph⁻ (X = Ph)", "ωB97M-V": 1.97, "PBE0-D3(BJ)": 2.1, "r²SCAN-D4": 2.0, "B2GP-PLYP-D3(BJ)": 2.11, "CCSD(T)": 2.03}, {"member": "e⁻ + As(SiMe3)Cl2 → AsCl2 + SiMe3⁻ (X = SiMe3, trimethylsilyl)", "ωB97M-V": 1.88, "PBE0-D3(BJ)": 1.98, "r²SCAN-D4": 1.88, "B2GP-PLYP-D3(BJ)": 2.0, "CCSD(T)": 1.84}, {"member": "e⁻ + AsFCl2 → AsCl2 + F⁻ (X = F)", "ωB97M-V": 1.18, "PBE0-D3(BJ)": 1.16, "r²SCAN-D4": 1.22, "B2GP-PLYP-D3(BJ)": 1.12, "CCSD(T)": 1.21}, {"member": "e⁻ + AsCl3 → AsCl2 + Cl⁻ (X = Cl)", "ωB97M-V": -0.44, "PBE0-D3(BJ)": -0.37, "r²SCAN-D4": -0.4, "B2GP-PLYP-D3(BJ)": -0.41, "CCSD(T)": -0.4}, {"member": "e⁻ + AsCl2Br → AsCl2 + Br⁻ (X = Br)", "ωB97M-V": -0.75, "PBE0-D3(BJ)": -0.65, "r²SCAN-D4": -0.69, "B2GP-PLYP-D3(BJ)": -0.67, "CCSD(T)": -0.73}, {"member": "e⁻ + AsCl2(NCO) → AsCl2 + NCO⁻ (X = NCO, isocyanato)", "ωB97M-V": -0.26, "PBE0-D3(BJ)": -0.19, "r²SCAN-D4": -0.21, "B2GP-PLYP-D3(BJ)": -0.24, "CCSD(T)": -0.29}, {"member": "e⁻ + AsCl2(NHMe) → AsCl2 + NHMe⁻ (X = NHMe, methylamido)", "ωB97M-V": 2.38, "PBE0-D3(BJ)": 2.41, "r²SCAN-D4": 2.31, "B2GP-PLYP-D3(BJ)": 2.43, "CCSD(T)": 2.4}, {"member": "e⁻ + AsCl2(NHtBu) → AsCl2 + NHtBu⁻ (X = NHtBu, tert-butylamido)", "ωB97M-V": 2.08, "PBE0-D3(BJ)": 2.13, "r²SCAN-D4": 1.98, "B2GP-PLYP-D3(BJ)": 2.13, "CCSD(T)": 2.07}, {"member": "e⁻ + AsCl2(NEtMe) → AsCl2 + NEtMe⁻ (X = NEtMe, ethylmethylamido)", "ωB97M-V": 1.96, "PBE0-D3(BJ)": 1.95, "r²SCAN-D4": 1.81, "B2GP-PLYP-D3(BJ)": 2.02, "CCSD(T)": 2.01}, {"member": "e⁻ + AsCl2(NEt2) → AsCl2 + NEt2⁻ (X = NEt2, diethylamido)", "ωB97M-V": 1.86, "PBE0-D3(BJ)": 1.85, "r²SCAN-D4": 1.7, "B2GP-PLYP-D3(BJ)": 1.92, "CCSD(T)": 1.9}, {"member": "e⁻ + AsCl2(NiPr2) → AsCl2 + NiPr2⁻ (X = NiPr2, diisopropylamido)", "ωB97M-V": 1.8, "PBE0-D3(BJ)": 1.81, "r²SCAN-D4": 1.63, "B2GP-PLYP-D3(BJ)": 1.87}, {"member": "e⁻ + AsCl2(hmds) → AsCl2 + hmds⁻ (X = hmds, bis(trimethylsilyl)amido)", "ωB97M-V": 0.6, "PBE0-D3(BJ)": 0.69, "r²SCAN-D4": 0.49, "B2GP-PLYP-D3(BJ)": 0.71}, {"member": "e⁻ + AsCl2(OEt) → AsCl2 + OEt⁻ (X = OEt, ethoxo)", "ωB97M-V": 1.58, "PBE0-D3(BJ)": 1.53, "r²SCAN-D4": 1.47, "B2GP-PLYP-D3(BJ)": 1.62, "CCSD(T)": 1.63}, {"member": "e⁻ + AsCl2(OiPr) → AsCl2 + OiPr⁻ (X = OiPr, isopropoxo)", "ωB97M-V": 1.51, "PBE0-D3(BJ)": 1.47, "r²SCAN-D4": 1.4, "B2GP-PLYP-D3(BJ)": 1.55, "CCSD(T)": 1.56}, {"member": "e⁻ + AsCl2(OtBu) → AsCl2 + OtBu⁻ (X = OtBu, tert-butoxo)", "ωB97M-V": 1.33, "PBE0-D3(BJ)": 1.32, "r²SCAN-D4": 1.23, "B2GP-PLYP-D3(BJ)": 1.39, "CCSD(T)": 1.36}, {"member": "e⁻ + AsCl2(SH) → AsCl2 + SH⁻ (X = SH, sulfanyl)", "ωB97M-V": 0.2, "PBE0-D3(BJ)": 0.3, "r²SCAN-D4": 0.24, "B2GP-PLYP-D3(BJ)": 0.27, "CCSD(T)": 0.22}, {"member": "e⁻ + AsCl2(SMe) → AsCl2 + SMe⁻ (X = SMe, methanethiolato)", "ωB97M-V": 0.66, "PBE0-D3(BJ)": 0.78, "r²SCAN-D4": 0.72, "B2GP-PLYP-D3(BJ)": 0.76, "CCSD(T)": 0.69}], "agreement": {"margin": 0.05, "all methods": {"on_each_member's_sign": {"agree": 20, "disagree": 0}, "on_each_pair's_order": {"agree": 180, "disagree": 2, "too_close_to_tell": 8}}, "PBE0-D3(BJ) against ωB97M-V": {"on_each_member's_sign": {"agree": 20, "disagree": 0}, "on_each_pair's_order": {"agree": 183, "disagree": 0, "too_close_to_tell": 7}, "mean_difference": 0.042, "mean_absolute_difference_as_percent_of_the_mean_size": 3.9, "mean_absolute_difference_in_changes_between_members_as_percent_of_their_mean_size": 5.8}, "r²SCAN-D4 against ωB97M-V": {"on_each_member's_sign": {"agree": 20, "disagree": 0}, "on_each_pair's_order": {"agree": 182, "disagree": 1, "too_close_to_tell": 7}, "mean_difference": -0.054, "mean_absolute_difference_as_percent_of_the_mean_size": 5.8, "mean_absolute_difference_in_changes_between_members_as_percent_of_their_mean_size": 8.9}, "B2GP-PLYP-D3(BJ) against ωB97M-V": {"on_each_member's_sign": {"agree": 20, "disagree": 0}, "on_each_pair's_order": {"agree": 181, "disagree": 0, "too_close_to_tell": 9}, "mean_difference": 0.0655, "mean_absolute_difference_as_percent_of_the_mean_size": 4.8, "mean_absolute_difference_in_changes_between_members_as_percent_of_their_mean_size": 4.8}, "CCSD(T) against ωB97M-V": {"on_each_member's_sign": {"agree": 18, "disagree": 0}, "on_each_pair's_order": {"agree": 147, "disagree": 0, "too_close_to_tell": 6}, "mean_difference": 0.0239, "mean_absolute_difference_as_percent_of_the_mean_size": 2.4, "mean_absolute_difference_in_changes_between_members_as_percent_of_their_mean_size": 3.2}}}, {"quantity": "the threshold at 0 K of dissociative ionisation, in eV", "methods_and_checks": ["A threshold is the least energy that an electron has to bring for the parts at rest, with no barrier or resonance calculated, and a negative one means that the step gives out energy. Single points in PySCF, in a triple-zeta basis with diffuse functions (quadruple zeta for CCSD(T)), on ωB97X-D3(BJ) structures, with a shared spin–orbit shift and, unless the value is vertical, zero-point energy. A member may never have been made. Each ion has the lowest form that any start reached. Other isomers weren't searched for, and may lie lower. The check that follows covers only the members that are marked as within it. On 16 measured thresholds of dissociative ionisation (of halomethanes, three hydrides and three carbonyls), ωB97M-V is off by a mean of 0.25 eV (2.1%), which passes the limit of 3% that was set beforehand, as do its trends."], "members": [{"member": "e⁻ + AsHCl2 → AsCl2⁺ + H + 2 e⁻ (X = H)", "ωB97M-V": 11.34, "PBE0-D3(BJ)": 11.32, "r²SCAN-D4": 11.32, "B2GP-PLYP-D3(BJ)": 11.27, "CCSD(T)": 11.39}, {"member": "e⁻ + As(iPr)Cl2 → AsCl2⁺ + iPr + 2 e⁻ (X = iPr, isopropyl)", "ωB97M-V": 11.11, "PBE0-D3(BJ)": 11.08, "r²SCAN-D4": 10.9, "B2GP-PLYP-D3(BJ)": 11.1, "CCSD(T)": 11.18}, {"member": "e⁻ + As(tBu)Cl2 → AsCl2⁺ + tBu + 2 e⁻ (X = tBu, tert-butyl)", "ωB97M-V": 11.08, "PBE0-D3(BJ)": 11.01, "r²SCAN-D4": 10.84, "B2GP-PLYP-D3(BJ)": 11.09, "CCSD(T)": 11.17}, {"member": "e⁻ + AsPhCl2 → AsCl2⁺ + Ph + 2 e⁻ (X = Ph)", "ωB97M-V": 11.7, "PBE0-D3(BJ)": 11.69, "r²SCAN-D4": 11.51, "B2GP-PLYP-D3(BJ)": 11.78, "CCSD(T)": 11.76}, {"member": "e⁻ + As(SiMe3)Cl2 → AsCl2⁺ + SiMe3 + 2 e⁻ (X = SiMe3, trimethylsilyl)", "ωB97M-V": 11.41, "PBE0-D3(BJ)": 11.36, "r²SCAN-D4": 11.22, "B2GP-PLYP-D3(BJ)": 11.38, "CCSD(T)": 11.37}, {"member": "e⁻ + AsFCl2 → AsCl2⁺ + F + 2 e⁻ (X = F)", "ωB97M-V": 13.12, "PBE0-D3(BJ)": 13.05, "r²SCAN-D4": 13.17, "B2GP-PLYP-D3(BJ)": 13.08, "CCSD(T)": 13.17}, {"member": "e⁻ + AsCl3 → AsCl2⁺ + Cl + 2 e⁻ (X = Cl)", "ωB97M-V": 11.75, "PBE0-D3(BJ)": 11.82, "r²SCAN-D4": 11.83, "B2GP-PLYP-D3(BJ)": 11.71, "CCSD(T)": 11.73}, {"member": "e⁻ + AsCl2Br → AsCl2⁺ + Br + 2 e⁻ (X = Br)", "ωB97M-V": 11.09, "PBE0-D3(BJ)": 11.28, "r²SCAN-D4": 11.3, "B2GP-PLYP-D3(BJ)": 11.16, "CCSD(T)": 11.14}, {"member": "e⁻ + AsCl2(NCO) → AsCl2⁺ + NCO + 2 e⁻ (X = NCO, isocyanato)", "ωB97M-V": 11.83, "PBE0-D3(BJ)": 11.89, "r²SCAN-D4": 11.8, "B2GP-PLYP-D3(BJ)": 11.96, "CCSD(T)": 11.9}, {"member": "e⁻ + AsCl2(NHMe) → AsCl2⁺ + NHMe + 2 e⁻ (X = NHMe, methylamido)", "ωB97M-V": 11.38, "PBE0-D3(BJ)": 11.35, "r²SCAN-D4": 11.23, "B2GP-PLYP-D3(BJ)": 11.39, "CCSD(T)": 11.45}, {"member": "e⁻ + AsCl2(NHtBu) → AsCl2⁺ + NHtBu + 2 e⁻ (X = NHtBu, tert-butylamido)", "ωB97M-V": 11.42, "PBE0-D3(BJ)": 11.4, "r²SCAN-D4": 11.28, "B2GP-PLYP-D3(BJ)": 11.46, "CCSD(T)": 11.49}, {"member": "e⁻ + AsCl2(NEtMe) → AsCl2⁺ + NEtMe + 2 e⁻ (X = NEtMe, ethylmethylamido)", "ωB97M-V": 11.13, "PBE0-D3(BJ)": 11.11, "r²SCAN-D4": 10.98, "B2GP-PLYP-D3(BJ)": 11.2, "CCSD(T)": 11.25}, {"member": "e⁻ + AsCl2(NEt2) → AsCl2⁺ + NEt2 + 2 e⁻ (X = NEt2, diethylamido)", "ωB97M-V": 11.12, "PBE0-D3(BJ)": 11.1, "r²SCAN-D4": 10.96, "B2GP-PLYP-D3(BJ)": 11.2, "CCSD(T)": 11.24}, {"member": "e⁻ + AsCl2(NiPr2) → AsCl2⁺ + NiPr2 + 2 e⁻ (X = NiPr2, diisopropylamido)", "ωB97M-V": 11.15, "PBE0-D3(BJ)": 11.11, "r²SCAN-D4": 10.95, "B2GP-PLYP-D3(BJ)": 11.21}, {"member": "e⁻ + AsCl2(hmds) → AsCl2⁺ + hmds + 2 e⁻ (X = hmds, bis(trimethylsilyl)amido)", "ωB97M-V": 11.81, "PBE0-D3(BJ)": 11.79, "r²SCAN-D4": 11.6, "B2GP-PLYP-D3(BJ)": 11.94}, {"member": "e⁻ + AsCl2(OEt) → AsCl2⁺ + OEt + 2 e⁻ (X = OEt, ethoxo)", "note": "OEt keeps 1 imaginary mode, of up to 64i cm⁻¹, which pushing the atoms that way didn't remove.", "ωB97M-V": 11.73, "PBE0-D3(BJ)": 11.66, "r²SCAN-D4": 11.63, "B2GP-PLYP-D3(BJ)": 11.83, "CCSD(T)": 11.9}, {"member": "e⁻ + AsCl2(OiPr) → AsCl2⁺ + OiPr + 2 e⁻ (X = OiPr, isopropoxo)", "ωB97M-V": 11.85, "PBE0-D3(BJ)": 11.76, "r²SCAN-D4": 11.73, "B2GP-PLYP-D3(BJ)": 11.93, "CCSD(T)": 12.0}, {"member": "e⁻ + AsCl2(OtBu) → AsCl2⁺ + OtBu + 2 e⁻ (X = OtBu, tert-butoxo)", "ωB97M-V": 11.72, "PBE0-D3(BJ)": 11.65, "r²SCAN-D4": 11.6, "B2GP-PLYP-D3(BJ)": 11.82, "CCSD(T)": 11.86}, {"member": "e⁻ + AsCl2(SH) → AsCl2⁺ + SH + 2 e⁻ (X = SH, sulfanyl)", "ωB97M-V": 11.07, "PBE0-D3(BJ)": 11.16, "r²SCAN-D4": 11.1, "B2GP-PLYP-D3(BJ)": 11.06, "CCSD(T)": 11.08}, {"member": "e⁻ + AsCl2(SMe) → AsCl2⁺ + SMe + 2 e⁻ (X = SMe, methanethiolato)", "ωB97M-V": 11.06, "PBE0-D3(BJ)": 11.14, "r²SCAN-D4": 11.08, "B2GP-PLYP-D3(BJ)": 11.08, "CCSD(T)": 11.1}], "agreement": {"margin": 0.05, "all methods": {"on_each_member's_sign": {"agree": 20, "disagree": 0}, "on_each_pair's_order": {"agree": 137, "disagree": 23, "too_close_to_tell": 30}}, "PBE0-D3(BJ) against ωB97M-V": {"on_each_member's_sign": {"agree": 20, "disagree": 0}, "on_each_pair's_order": {"agree": 146, "disagree": 2, "too_close_to_tell": 42}, "mean_difference": -0.007, "mean_absolute_difference_as_percent_of_the_mean_size": 0.5, "mean_absolute_difference_in_changes_between_members_as_percent_of_their_mean_size": 15.2}, "r²SCAN-D4 against ωB97M-V": {"on_each_member's_sign": {"agree": 20, "disagree": 0}, "on_each_pair's_order": {"agree": 139, "disagree": 11, "too_close_to_tell": 40}, "mean_difference": -0.092, "mean_absolute_difference_as_percent_of_the_mean_size": 1.1, "mean_absolute_difference_in_changes_between_members_as_percent_of_their_mean_size": 27.5}, "B2GP-PLYP-D3(BJ) against ωB97M-V": {"on_each_member's_sign": {"agree": 20, "disagree": 0}, "on_each_pair's_order": {"agree": 155, "disagree": 0, "too_close_to_tell": 35}, "mean_difference": 0.039, "mean_absolute_difference_as_percent_of_the_mean_size": 0.5, "mean_absolute_difference_in_changes_between_members_as_percent_of_their_mean_size": 14.3}, "CCSD(T) against ωB97M-V": {"on_each_member's_sign": {"agree": 18, "disagree": 0}, "on_each_pair's_order": {"agree": 121, "disagree": 0, "too_close_to_tell": 32}, "mean_difference": 0.0706, "mean_absolute_difference_as_percent_of_the_mean_size": 0.7, "mean_absolute_difference_in_changes_between_members_as_percent_of_their_mean_size": 12.7}}}, {"quantity": "the threshold at 0 K of dissociative attachment, with the electron on what remains, in eV", "methods_and_checks": ["A threshold is the least energy that an electron has to bring for the parts at rest, with no barrier or resonance calculated, and a negative one means that the step gives out energy. Single points in PySCF, in a triple-zeta basis with diffuse functions (quadruple zeta for CCSD(T)), on ωB97X-D3(BJ) structures, with a shared spin–orbit shift and, unless the value is vertical, zero-point energy. A member may never have been made. Each ion has the lowest form that any start reached. Other isomers weren't searched for, and may lie lower. Thresholds of attachment aren't checked against measurements."], "members": [{"member": "e⁻ + AsHCl2 → AsCl2⁻ + H (X = H)", "note": "The methods disagree on the spin of AsCl2⁻: the triplet is lower in r²SCAN-D4, by up to 0.04 eV. The relaxed AsCl2⁻ is taken as the singlet in every method.", "ωB97M-V": 0.97, "PBE0-D3(BJ)": 0.99, "r²SCAN-D4": 1.05, "B2GP-PLYP-D3(BJ)": 0.96, "CCSD(T)": 0.99}, {"member": "e⁻ + As(iPr)Cl2 → AsCl2⁻ + iPr (X = iPr, isopropyl)", "note": "The methods disagree on the spin of AsCl2⁻: the triplet is lower in r²SCAN-D4, by up to 0.04 eV. The relaxed AsCl2⁻ is taken as the singlet in every method.", "ωB97M-V": 0.74, "PBE0-D3(BJ)": 0.75, "r²SCAN-D4": 0.63, "B2GP-PLYP-D3(BJ)": 0.79, "CCSD(T)": 0.78}, {"member": "e⁻ + As(tBu)Cl2 → AsCl2⁻ + tBu (X = tBu, tert-butyl)", "note": "The methods disagree on the spin of AsCl2⁻: the triplet is lower in r²SCAN-D4, by up to 0.04 eV. The relaxed AsCl2⁻ is taken as the singlet in every method.", "ωB97M-V": 0.71, "PBE0-D3(BJ)": 0.69, "r²SCAN-D4": 0.57, "B2GP-PLYP-D3(BJ)": 0.79, "CCSD(T)": 0.77}, {"member": "e⁻ + AsPhCl2 → AsCl2⁻ + Ph (X = Ph)", "note": "The methods disagree on the spin of AsCl2⁻: the triplet is lower in r²SCAN-D4, by up to 0.04 eV. The relaxed AsCl2⁻ is taken as the singlet in every method.", "ωB97M-V": 1.33, "PBE0-D3(BJ)": 1.36, "r²SCAN-D4": 1.24, "B2GP-PLYP-D3(BJ)": 1.47, "CCSD(T)": 1.36}, {"member": "e⁻ + As(SiMe3)Cl2 → AsCl2⁻ + SiMe3 (X = SiMe3, trimethylsilyl)", "note": "The methods disagree on the spin of AsCl2⁻: the triplet is lower in r²SCAN-D4, by up to 0.04 eV. The relaxed AsCl2⁻ is taken as the singlet in every method.", "ωB97M-V": 1.04, "PBE0-D3(BJ)": 1.03, "r²SCAN-D4": 0.95, "B2GP-PLYP-D3(BJ)": 1.07, "CCSD(T)": 0.97}, {"member": "e⁻ + AsFCl2 → AsCl2⁻ + F (X = F)", "note": "The methods disagree on the spin of AsCl2⁻: the triplet is lower in r²SCAN-D4, by up to 0.04 eV. The relaxed AsCl2⁻ is taken as the singlet in every method.", "ωB97M-V": 2.75, "PBE0-D3(BJ)": 2.73, "r²SCAN-D4": 2.89, "B2GP-PLYP-D3(BJ)": 2.77, "CCSD(T)": 2.77}, {"member": "e⁻ + AsCl3 → AsCl2⁻ + Cl (X = Cl)", "note": "The methods disagree on the spin of AsCl2⁻: the triplet is lower in r²SCAN-D4, by up to 0.04 eV. The relaxed AsCl2⁻ is taken as the singlet in every method.", "ωB97M-V": 1.38, "PBE0-D3(BJ)": 1.5, "r²SCAN-D4": 1.56, "B2GP-PLYP-D3(BJ)": 1.4, "CCSD(T)": 1.33}, {"member": "e⁻ + AsCl2Br → AsCl2⁻ + Br (X = Br)", "note": "The methods disagree on the spin of AsCl2⁻: the triplet is lower in r²SCAN-D4, by up to 0.04 eV. The relaxed AsCl2⁻ is taken as the singlet in every method.", "ωB97M-V": 0.72, "PBE0-D3(BJ)": 0.95, "r²SCAN-D4": 1.03, "B2GP-PLYP-D3(BJ)": 0.86, "CCSD(T)": 0.74}, {"member": "e⁻ + AsCl2(NCO) → AsCl2⁻ + NCO (X = NCO, isocyanato)", "note": "The methods disagree on the spin of AsCl2⁻: the triplet is lower in r²SCAN-D4, by up to 0.04 eV. The relaxed AsCl2⁻ is taken as the singlet in every method.", "ωB97M-V": 1.46, "PBE0-D3(BJ)": 1.56, "r²SCAN-D4": 1.53, "B2GP-PLYP-D3(BJ)": 1.65, "CCSD(T)": 1.5}, {"member": "e⁻ + AsCl2(NHMe) → AsCl2⁻ + NHMe (X = NHMe, methylamido)", "note": "The methods disagree on the spin of AsCl2⁻: the triplet is lower in r²SCAN-D4, by up to 0.04 eV. The relaxed AsCl2⁻ is taken as the singlet in every method.", "ωB97M-V": 1.0, "PBE0-D3(BJ)": 1.02, "r²SCAN-D4": 0.96, "B2GP-PLYP-D3(BJ)": 1.08, "CCSD(T)": 1.05}, {"member": "e⁻ + AsCl2(NHtBu) → AsCl2⁻ + NHtBu (X = NHtBu, tert-butylamido)", "note": "The methods disagree on the spin of AsCl2⁻: the triplet is lower in r²SCAN-D4, by up to 0.04 eV. The relaxed AsCl2⁻ is taken as the singlet in every method.", "ωB97M-V": 1.05, "PBE0-D3(BJ)": 1.08, "r²SCAN-D4": 1.01, "B2GP-PLYP-D3(BJ)": 1.15, "CCSD(T)": 1.09}, {"member": "e⁻ + AsCl2(NEtMe) → AsCl2⁻ + NEtMe (X = NEtMe, ethylmethylamido)", "note": "The methods disagree on the spin of AsCl2⁻: the triplet is lower in r²SCAN-D4, by up to 0.04 eV. The relaxed AsCl2⁻ is taken as the singlet in every method.", "ωB97M-V": 0.76, "PBE0-D3(BJ)": 0.79, "r²SCAN-D4": 0.71, "B2GP-PLYP-D3(BJ)": 0.89, "CCSD(T)": 0.85}, {"member": "e⁻ + AsCl2(NEt2) → AsCl2⁻ + NEt2 (X = NEt2, diethylamido)", "note": "The methods disagree on the spin of AsCl2⁻: the triplet is lower in r²SCAN-D4, by up to 0.04 eV. The relaxed AsCl2⁻ is taken as the singlet in every method.", "ωB97M-V": 0.75, "PBE0-D3(BJ)": 0.77, "r²SCAN-D4": 0.69, "B2GP-PLYP-D3(BJ)": 0.89, "CCSD(T)": 0.84}, {"member": "e⁻ + AsCl2(NiPr2) → AsCl2⁻ + NiPr2 (X = NiPr2, diisopropylamido)", "note": "The methods disagree on the spin of AsCl2⁻: the triplet is lower in r²SCAN-D4, by up to 0.04 eV. The relaxed AsCl2⁻ is taken as the singlet in every method.", "ωB97M-V": 0.78, "PBE0-D3(BJ)": 0.78, "r²SCAN-D4": 0.68, "B2GP-PLYP-D3(BJ)": 0.9}, {"member": "e⁻ + AsCl2(hmds) → AsCl2⁻ + hmds (X = hmds, bis(trimethylsilyl)amido)", "note": "The methods disagree on the spin of AsCl2⁻: the triplet is lower in r²SCAN-D4, by up to 0.04 eV. The relaxed AsCl2⁻ is taken as the singlet in every method.", "ωB97M-V": 1.44, "PBE0-D3(BJ)": 1.47, "r²SCAN-D4": 1.33, "B2GP-PLYP-D3(BJ)": 1.63}, {"member": "e⁻ + AsCl2(OEt) → AsCl2⁻ + OEt (X = OEt, ethoxo)", "note": "The methods disagree on the spin of AsCl2⁻: the triplet is lower in r²SCAN-D4, by up to 0.04 eV. The relaxed AsCl2⁻ is taken as the singlet in every method. OEt keeps 1 imaginary mode, of up to 64i cm⁻¹, which pushing the atoms that way didn't remove.", "ωB97M-V": 1.36, "PBE0-D3(BJ)": 1.33, "r²SCAN-D4": 1.36, "B2GP-PLYP-D3(BJ)": 1.52, "CCSD(T)": 1.5}, {"member": "e⁻ + AsCl2(OiPr) → AsCl2⁻ + OiPr (X = OiPr, isopropoxo)", "note": "The methods disagree on the spin of AsCl2⁻: the triplet is lower in r²SCAN-D4, by up to 0.04 eV. The relaxed AsCl2⁻ is taken as the singlet in every method.", "ωB97M-V": 1.47, "PBE0-D3(BJ)": 1.44, "r²SCAN-D4": 1.46, "B2GP-PLYP-D3(BJ)": 1.62, "CCSD(T)": 1.59}, {"member": "e⁻ + AsCl2(OtBu) → AsCl2⁻ + OtBu (X = OtBu, tert-butoxo)", "note": "The methods disagree on the spin of AsCl2⁻: the triplet is lower in r²SCAN-D4, by up to 0.04 eV. The relaxed AsCl2⁻ is taken as the singlet in every method.", "ωB97M-V": 1.35, "PBE0-D3(BJ)": 1.32, "r²SCAN-D4": 1.33, "B2GP-PLYP-D3(BJ)": 1.51, "CCSD(T)": 1.46}, {"member": "e⁻ + AsCl2(SH) → AsCl2⁻ + SH (X = SH, sulfanyl)", "note": "The methods disagree on the spin of AsCl2⁻: the triplet is lower in r²SCAN-D4, by up to 0.04 eV. The relaxed AsCl2⁻ is taken as the singlet in every method.", "ωB97M-V": 0.7, "PBE0-D3(BJ)": 0.83, "r²SCAN-D4": 0.83, "B2GP-PLYP-D3(BJ)": 0.75, "CCSD(T)": 0.68}, {"member": "e⁻ + AsCl2(SMe) → AsCl2⁻ + SMe (X = SMe, methanethiolato)", "note": "The methods disagree on the spin of AsCl2⁻: the triplet is lower in r²SCAN-D4, by up to 0.04 eV. The relaxed AsCl2⁻ is taken as the singlet in every method.", "ωB97M-V": 0.69, "PBE0-D3(BJ)": 0.82, "r²SCAN-D4": 0.81, "B2GP-PLYP-D3(BJ)": 0.78, "CCSD(T)": 0.7}], "agreement": {"margin": 0.05, "all methods": {"on_each_member's_sign": {"agree": 20, "disagree": 0}, "on_each_pair's_order": {"agree": 137, "disagree": 23, "too_close_to_tell": 30}}, "PBE0-D3(BJ) against ωB97M-V": {"on_each_member's_sign": {"agree": 20, "disagree": 0}, "on_each_pair's_order": {"agree": 146, "disagree": 2, "too_close_to_tell": 42}, "mean_difference": 0.038, "mean_absolute_difference_as_percent_of_the_mean_size": 4.6, "mean_absolute_difference_in_changes_between_members_as_percent_of_their_mean_size": 15.0}, "r²SCAN-D4 against ωB97M-V": {"on_each_member's_sign": {"agree": 20, "disagree": 0}, "on_each_pair's_order": {"agree": 139, "disagree": 11, "too_close_to_tell": 40}, "mean_difference": 0.0085, "mean_absolute_difference_as_percent_of_the_mean_size": 8.4, "mean_absolute_difference_in_changes_between_members_as_percent_of_their_mean_size": 27.4}, "B2GP-PLYP-D3(BJ) against ωB97M-V": {"on_each_member's_sign": {"agree": 20, "disagree": 0}, "on_each_pair's_order": {"agree": 155, "disagree": 0, "too_close_to_tell": 35}, "mean_difference": 0.102, "mean_absolute_difference_as_percent_of_the_mean_size": 9.1, "mean_absolute_difference_in_changes_between_members_as_percent_of_their_mean_size": 14.3}, "CCSD(T) against ωB97M-V": {"on_each_member's_sign": {"agree": 18, "disagree": 0}, "on_each_pair's_order": {"agree": 121, "disagree": 0, "too_close_to_tell": 32}, "mean_difference": 0.0411, "mean_absolute_difference_as_percent_of_the_mean_size": 5.0, "mean_absolute_difference_in_changes_between_members_as_percent_of_their_mean_size": 12.8}}}]}